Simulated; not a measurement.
{"formula": "BaAgTeF", "space_group": "P4/nmm", "property": "point defect", "of": {"defect": "La on Ba's site"}, "method": {"name": "HSE06 supercell at one k-point, with the atoms held where r²SCAN+rVV10 left them after a search in PBEsol, and corrected for its size", "program": "VASP 6.6.1, with our DFT code for the band gap and the permittivities, and pydefect 0.10.1 for the correction"}, "notes": ["Charges from +1 to −1 were calculated, in a supercell of 48 atoms whose images lie 10.1 Å apart. There, at one mean-value k-point, away from Γ, VASP relaxed ten defect structures with PBEsol, and then, with r²SCAN+rVV10, the best at each charge that the defect held. A relaxation stops, often at its first step in the second functional, once it is predicted to gain under 4 meV more in the first or 8 meV in the second, and that gain is counted. One that runs out of steps may have up to 50 meV left. The size correction (after Kumagai and Oba) uses a static permittivity of 12.3 to 13.2 by axis.", "This La has its usual valence at a charge of +1, so at −1 the last electrons may be trapped on the host's atoms beside it. Only the nearest neighbours are listed, so longer bonds may be left out.", "The remaining notes are on the crystal's structure and ground state.", "r²SCAN+rVV10 puts Cu's and Ag's filled d levels too high, so such a compound's gap is typically 0.6 to 1.1 eV too narrow, and can close.", "With spin–orbit coupling a gap in r²SCAN+rVV10 is usually too narrow, so it needn't be nearer the real one than the gap without."], "caution": "Some of these results are doubtful; see the notes after them.", "values": {"host_band_gap_eV": 2.52, "stable_charges": null, "transition_levels": [{"charges": "+1/-1", "above_valence_band_eV": null, "below_conduction_band_eV": null}]}, "structure": {"origin_choice": 2, "cell": {"a": 4.529, "c": 9.544}, "sites": [["Ag", "2a", 0.75, 0.25, 0], ["Ba", "2c", 0.25, 0.25, 0.3538], ["Te", "2c", 0.25, 0.25, 0.8129], ["F", "2b", 0.75, 0.25, 0.5]], "relaxed_in": "r²SCAN+rVV10", "starting_structure": "a calculated one from the Materials Project"}, "ground_state": {"method": "r²SCAN+rVV10", "program": "our DFT code", "energy_above_hull_meV_per_atom": 0, "magnetic_order": "none"}, "notes_on_the_results": {"notes": ["VASP then ran HSE06 on four of the defect's structures and on the perfect cell, with the atoms held. Those are the states that were stable in r²SCAN or might become so, with any other spin that lay lowest in PBEsol but that neither of the two could hold, and the hybrid hasn't tested any other charge. The valence-band top is the perfect cell's highest level, moved by r²SCAN's step from its k-point to the true top, and the gap of 2.5 eV is HSE06's by our DFT code. These values leave out spin–orbit coupling, which narrows the ground state's gap by 0.20 eV.", "The study in r²SCAN has these doubts. At a charge of 0 the electron settles on La, whose empty 4f levels r²SCAN puts too low, so that charge's energy and levels aren't settled. The hybrid ran only on its structures, so a level beside a charge of 0 isn't settled here either.", "As the Fermi level rises through the gap, the defect's charge seems to go from +1 to −1. (+1/−1) isn't settled: at a charge of 0, the study in r²SCAN, with self-interaction taken out, traps its electron, and the hybrid binds it less than that study does, and by under 0.6 eV if at all, on a structure from that study. Whatever that state's energy, the charges +1 and −1 cross 2.37 eV above the valence-band top and 0.15 eV below the conduction-band bottom, so the donor level is at least that deep. The charge of −1 may not be stable at all, since the state at a charge of 0 may lie lower.", "Counting from the valence-band top, the study from r²SCAN+rVV10's energies, in the same gap, has (+1/0) at 1.79 eV. That study's energy at a charge of 0 isn't plain r²SCAN's, whose self-interaction tends to spread a carrier. The trapped electron's energy is taken from its orbital, as calculated in the same structure without that carrier. Not all of that study's levels are settled.", "At a charge of +1, it has 4 F at 2.39 Å and 4 Te at 3.49 to 3.52 Å, where Ba had 4 F at 2.66 Å and 4 Te at 3.58 Å. At a charge of −1, it has 4 F at 2.38 to 2.48 Å and 4 Te at 3.53 to 3.64 Å, where Ba had 4 F at 2.66 Å and 4 Te at 3.58 Å, and one Ag atom has moved 1.2 Å towards the defect's site.", "With self-interaction taken out, the study in r²SCAN traps an electron 0.73 eV from the conduction-band bottom, at a charge of 0. Methods can differ by half an eV or more on such a carrier, even on one structure.", "At a charge of −1 at least one starting structure didn't settle, or rearranged the whole cell, and is left out. Where La has a partly filled d or f shell, its levels are less sure, since its structures and spins come from semilocal functionals, and a hybrid too can misplace such a shell.", "These further numbers aren't settled. A state at a charge of 0 isn't counted, since a carrier is bound less than in r²SCAN with its self-interaction taken out. If it is counted, then by HSE06's own states, at +1, 0 and −1, the metastable (+1/0) lies 0.04 eV below the conduction-band bottom.", "No starting structure put a second electron into the first one's distortion, so a state with two may lie lower than any here, which would deepen its level or add one.", "HSE06 often makes so wide a gap too narrow, by a few tenths of an eV or, in the widest, by over 2 eV, so levels may lie further from one edge or both than is given, and one just inside the true gap may be missed."], "on_the_method": {"known_error": "Twenty donors' levels were 0.13 eV from measured ones on average, but the eight deeper than 0.1 eV were 0.3 off and the worst 1.2."}}, "run_times": {"this_property": ["Our DFT code, r²SCAN single point, 2 runs (8 atoms): 11 s (75 k-points) and 11 s (192 k-points) on 4 vCPUs (AMD EPYC).", "Our DFT code, r²SCAN single point with band energies, 2 runs (8 atoms, 75 k-points): 9 s (bands at 3 k-points) and 17 s (bands at 58 k-points) on 4 vCPUs (AMD EPYC).", "Our DFT code, HSE06 single point with band energies (8 atoms, 75 k-points, bands at 2 k-points): 44 s on 16 vCPUs (AMD EPYC).", "Our DFT code, r²SCAN single point with band energies (8 atoms, 147 k-points, bands at 4 k-points): 9 s on 4 vCPUs (AMD EPYC).", "Our DFT code, r²SCAN DFPT Γ-point phonons, permittivity and Born charges with their ground state (8 atoms, 72 k-points, further k-points of its own for the field's response): 36 s on 16 vCPUs (AMD EPYC).", "pydefect, finite-size charge corrections, 17 runs: 2 to 3 s each on 4 vCPUs, summing to 40 s.", "Its runs, timed or not, include those on the perfect crystal, and the semilocal search for the defect's structures."]}}